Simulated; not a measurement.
{"formula": "Tl2Cu2MnBr6", "space_group": "C2/m", "property": "effective masses", "method": {"name": "r²SCAN+U+rVV10 without spin–orbit coupling or phonons, as the bare bands' conductivity masses, averaged over each edge's carriers at 300 K", "program": "The DFT code and BoltzTraP2 26.3.1", "known_error": "We have no test on magnets, whose masses depend strongly on the functional and the U."}, "notes": ["A carrier's mass is the harmonic mean over directions.", "The distance to the next band is the least at one k-point, among the states within 0.1 eV of the edge.", "Spin–orbit coupling on its heavy atoms can change the masses markedly.", "The moments are held in their order, which a real crystal may have lost at 300 K. Another order, even of nearly the same energy, can halve or double a heavy mass.", "These masses can depend strongly on the U, and with the same U two codes differed by a quarter in one of our tests. Real carriers in such a crystal may hop as small polarons, which are left out.", "The remaining notes are on the crystal's structure and ground state.", "r²SCAN binds monovalent Cu in halides too weakly against divalent Cu and the metal, by 0.3 to 0.5 eV for each Cu atom in our tests against measurement. So it makes the real CuCl, CuBr and CuI unstable, and halides with less Cu too stable.", "In our tests on five chlorides and bromides, the gap in r²SCAN with a U was up to 1.5 eV too narrow.", "r²SCAN+U+rVV10 can choose the wrong magnetic order, or give one to a crystal that really has none."], "values": {"electron_mass_mₑ": 0.52, "electron_masses_by_direction_mₑ": {"along b": 0.37, "at 13° from the normal to the bc plane": 0.58, "at 13° from c": 0.76}, "electron_density_of_states_mass_mₑ": 0.56, "effective_density_of_conduction_states_at_300_K_per_cm3": 1.1e+19, "distance_to_the_next_conduction_band_of_its_spin_eV": 0.33, "hole_mass_mₑ": 2.2, "hole_masses_by_direction_mₑ": {"along b": 1.1, "at 6° from a": 2.8, "at 6° from the normal to the ab plane": 14}, "hole_density_of_states_mass_mₑ": 3.0, "effective_density_of_valence_states_at_300_K_per_cm3": 1.3e+20, "distance_to_the_next_valence_band_of_its_spin_eV": 0.04}, "structure": {"cell": {"a": 13.457, "b": 7.437, "c": 7.445, "beta": 124.56}, "sites": [["Tl", "4i", 0.2554, 0, 0.7336], ["Cu", "4i", 0.4401, 0, 0.2815], ["Mn", "2a", 0, 0, 0], ["Br", "4i", 0.238, 0, 0.1657], ["Br", "8j", 0.0498, 0.2435, 0.3013]], "relaxed_in": "r²SCAN+U+rVV10 (U = 1.7 eV on Mn)", "starting_structure": "a calculated one from the Alexandria database"}, "ground_state": {"method": "r²SCAN+U+rVV10", "program": "dft", "energy_above_hull_meV_per_atom": 69, "magnetic_order": "antiferromagnetic"}, "notes_on_the_results": {"notes": ["The magnetic cell is twice as large as the crystal's primitive cell. That folds the bands, so the next band can be the same one, brought from another wavevector."]}, "run_times": {"this_property": ["r²SCAN+U+rVV10 single point with band energies, 6 runs (22 atoms, 64 k-points, spin-polarised): from 30 s (bands at 50 k-points) to 3.2 min (bands at 320 k-points) on 16 vCPUs, summing to 12 min.", "BoltzTraP2, band interpolation and Boltzmann transport (22 atoms, 18 bands, 582 irreducible k-points): 41 s on 4 vCPUs (AMD EPYC).", "Together these used 3.4 vCPU-hours."]}}